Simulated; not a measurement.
{"formula": "CaCrSi2O6", "space_group": "Pbca", "property": "electric field gradients and quadrupole couplings", "method": {"name": "r²SCAN+U (U = 1 eV on Cr)", "program": "dft", "known_error": "In our tests on 74 crystals, none a known magnet or with a U, 83 quadrupole couplings lay typically 10% from the measured ones, but small ones can be far off, and in four salts with nearly degenerate d orbitals Fe's Mössbauer splittings were mostly 1.6 to 3 times too large."}, "notes": ["The gradients are for atoms at rest. Vzz is the tensor's principal value of largest size. A coupling is the size of eQVzz/h, for the isotope's tabulated quadrupole moment Q (Stone, IAEA, INDC(NDS)-0833, 2021). A site's number counts its element's sites in the structure's order.", "The gradients are those of the magnetic state, whose order, uneven filling of the orbitals or slight distortion can give a site a gradient or an asymmetry that the structure's symmetry forbids. Where it makes a site's atoms differ, the largest is given. An NQR line leaves out the hyperfine field of that order, which would split it.", "The remaining notes are on the crystal's structure and ground state.", "In our tests on oxides, the gap in r²SCAN with a U missed measured ones by 0.5 eV on average, and was about as often too wide as too narrow.", "r²SCAN+U can choose the wrong magnetic order, or give one to a crystal that really has none."], "caution": "Some of these results are doubtful; see the notes after them.", "structure": {"cell": {"a": 5.421, "b": 19.037, "c": 9.592}, "sites": [["Ca", "8c", 0.1138, 0.1238, 0.1468], ["Cr", "8c", 0.1219, 0.1257, 0.527], ["Si", "8c", 0.0767, 0.7225, 0.6705], ["Si", "8c", 0.2603, 0.0186, 0.8369], ["O", "8c", 0.0211, 0.5361, 0.7213], ["O", "8c", 0.0564, 0.6941, 0.1708], ["O", "8c", 0.0723, 0.6851, 0.5211], ["O", "8c", 0.1436, 0.1915, 0.7232], ["O", "8c", 0.1857, 0.5674, 0.9688], ["O", "8c", 0.2622, 0.566, 0.3607]], "relaxed_in": "r²SCAN+U (U = 1 eV on Cr)", "starting_structure": "a calculated one from the Materials Project"}, "values": {"sites": {"Ca": {"Vzz_1e21_V_per_m2": 2.47, "asymmetry": 0.45, "isotope": "43Ca", "quadrupole_coupling_size_MHz": 2.44, "highest_NQR_line_MHz": 0.512}, "Cr": {"Vzz_1e21_V_per_m2": 3.8, "asymmetry": 0.11, "isotope": "53Cr", "quadrupole_coupling_size_MHz": 13.8, "highest_NQR_line_MHz": 6.91}, "Si1": {"Vzz_1e21_V_per_m2": -4.75, "asymmetry": 0.54}, "Si2": {"Vzz_1e21_V_per_m2": -3.6, "asymmetry": 0.11}, "O1": {"Vzz_1e21_V_per_m2": 9.37, "asymmetry": 0.21, "Vzz_axis": "at 13° to its shortest bond (to Si)", "isotope": "17O", "quadrupole_coupling_size_MHz": 5.8, "highest_NQR_line_MHz": 1.72}, "O2": {"Vzz_1e21_V_per_m2": 4.83, "asymmetry": 0.46, "Vzz_axis": "towards a neighbouring Si", "isotope": "17O", "quadrupole_coupling_size_MHz": 2.99, "highest_NQR_line_MHz": 0.863}, "O3": {"Vzz_1e21_V_per_m2": 4.62, "asymmetry": 0.81, "Vzz_axis": "at 25° to its shortest bond (to Si)", "isotope": "17O", "quadrupole_coupling_size_MHz": 2.86, "highest_NQR_line_MHz": 0.78}, "O4": {"Vzz_1e21_V_per_m2": 7.56, "asymmetry": 0.91, "Vzz_axis": "at 26° to its shortest bond (to Si)", "isotope": "17O", "quadrupole_coupling_size_MHz": 4.68, "highest_NQR_line_MHz": 1.26}, "O5": {"Vzz_1e21_V_per_m2": 5.36, "asymmetry": 0.65, "Vzz_axis": "at 20° to its shortest bond (to Si)", "isotope": "17O", "quadrupole_coupling_size_MHz": 3.31, "highest_NQR_line_MHz": 0.929}, "O6": {"Vzz_1e21_V_per_m2": 5.4, "asymmetry": 0.68, "Vzz_axis": "at 14° to its shortest bond (to Si)", "isotope": "17O", "quadrupole_coupling_size_MHz": 3.34, "highest_NQR_line_MHz": 0.931}}}, "ground_state": {"method": "r²SCAN+U", "program": "dft", "energy_above_hull_meV_per_atom": 101, "magnetic_order": "antiferromagnetic", "kind_of_order_is_decided_in_this_method": false}, "notes_on_the_results": {"notes": ["By Löwdin's projections, O1's p orbital along the axis of Vzz holds 1.58 electrons, and the two across it 1.81 each on average; O4's p orbital along the axis of Vzz holds 1.59 electrons, and the two across it 1.79 each on average; O6's p orbital along the axis of Vzz holds 1.64 electrons, and the two across it 1.76 each on average. These counts move charge from anions to cations, so they compare only between sites with like neighbours, and to about 0.03 electron. In our tests such counts followed large changes of a gradient, but not always those of about 10%.", "Where the asymmetry is near 1, Vzz's sign and axis say little.", "The remaining notes are on the crystal's structure and ground state.", "Another structure of this formula, one from the Materials Project in space group C2/c, lies 23 meV per atom below the crystal.", "The lowest calculated mixture of competing phases rests on the fitted energy of Cr, with which that metal's compounds are usually off by 0.1 eV for each of its atoms, and seldom by over 0.3. Alloys and other metal-rich compounds of Cr are left out in r²SCAN+U, and one of them might lower the mixture.", "The magnetic order is undecided, since the lowest states are too close to rank with confidence.", "The electrons with a U may settle in several states, and this is the lowest that a search found in this cell."]}, "run_times": {"this_property": ["r²SCAN+U single point with electric field gradients (80 atoms, 48 k-points, spin-polarised): 7.4 min on 16 vCPUs (Intel Xeon).", "r²SCAN+U single point (80 atoms, 48 k-points, spin-polarised): 7.4 min on 16 vCPUs (Intel Xeon).", "Together these used 4.0 vCPU-hours."]}}